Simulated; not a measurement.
{"material": "amorphous Bi₅₇Ta₂₂Nb₂₁ oxide", "family": "optical oxide films and glasses", "design": {"base": "Bi", "second": "Ta", "second_percent": 22, "third": "Nb", "third_percent": 21, "fourth": null, "fourth_percent": 0}, "nominal_atomic_percent": {"Bi": 19.45, "Nb": 7.17, "O": 65.87, "Ta": 7.51}, "method": "One cell of this glass, which learned potentials quenched from the melt and DFT then relaxed. One cell's values scatter about the glass's. Springs kept the hot anions from pairing. So fast a quench leaves more disorder than a real glass has, and the composition may really crystallise or unmix. VASP then calculated the cells in r²SCAN+rVV10 at one k-point, without spin. A cell counts as relaxed if no force is over 0.15 eV/Å. A learned potential proposes how the ions follow a strain or a field, and directions in which it slides are pinned. That can leave one cell's modulus a fifth too high. The moduli are Voigt's averages, an upper bound. Neighbours are counted within 1.32 times the cation's usual distance to its three nearest anions, and their means are over the cations. The mean bond length averages each kind of bond's median. The formation energy is from the elements' crystals and molecules, whose runs had their own cutoff and k-meshes, with no correction. The electrons' responses are plain r²SCAN's. The spectrum is of independent electrons on a finer mesh, with the empty bands raised by HSE06's shift. Tauc's line is fitted where α is 30,000 to 200,000 per cm, and no gap is given where it ends well below the cells' lowest transitions. The index is at 633 nm, from ε∞ in a finite field, with that spectrum's dispersion.", "check_against_measurements": {"summary": "Against measurements on dense films and bulk glasses of oxides and oxynitrides, this method's mean error, and its root-mean-square error in a change, were: density 1% low and 5% (45 cases); Young's modulus 18% low and 21% (29 cases); index 1% high and 3% (34 cases); dielectric constant κ 3% low and 37% (76 cases); Tauc gap 13% low and 23% (31 cases, and 1 with no value). Over amorphous materials of all sorts, they were 1% high and 2% for 50 bond lengths, and 1% high and 13% for 53 coordination numbers. No formation energy or thermal conductivity was compared.", "properties": {"density": {"bar": "met", "least_change_taken_as_resolved": "12%"}, "Young's modulus": {"bar": "missed, with an error in a change of 21% (23% among films), against a bar of 11% and 64% for predicting no change", "least_change_taken_as_resolved": "26%"}, "refractive index": {"bar": "missed, with an error in a change of 4.1% among films, against a bar of 3.5% and 19% for predicting no change", "least_change_taken_as_resolved": "7%"}, "dielectric constant κ": {"bar": "missed, with an error in a change of 37% (45% among films), against a bar of 15% and 90% for predicting no change", "least_change_taken_as_resolved": "57%"}, "Tauc gap": {"bar": "missed, with an error in a change of 23%, against a bar of 9% and 39% for predicting no change", "least_change_taken_as_resolved": "26%"}, "mean bond length": {"bar": "missed, with an error in a change of 2.7% among films, against a bar of 2% and 22% for predicting no change", "least_change_taken_as_resolved": "4%"}, "mean coordination number": {"bar": "missed, with an error in a change of 13% (15% among films), against a bar of 10% and 69% for predicting no change", "least_change_taken_as_resolved": "17%"}}}, "atoms_in_the_cell": {"Bi": 19, "Nb": 7, "O": 66, "Ta": 8}, "density_g_per_cm3": 7.357, "youngs_modulus_gpa": 43.738, "mean_coordination": 5.324, "mean_bond_length_angstrom": 2.147, "formation_energy_ev_per_atom": -2.192, "bulk_modulus_gpa": 38.381, "shear_modulus_gpa": 16.693, "failures": [], "structure_from_the_learned_potential": {"cubic_cell_side_angstrom": 11.832, "positions_angstrom": {"Bi": [[5.724, 4.58, 10.877], [1.104, 3.839, 5.538], [6.822, 7.446, 1.885], [2.845, 9.354, 6.879], [1.362, 10.446, 3.968], [11.809, 8.861, 0.967], [3.122, 5.878, 2.551], [11.427, 0.615, 0.252], [10.065, 8.65, 4.018], [6.168, 3.318, 3.591], [6.683, 8.65, 5.469], [10.676, 1.818, 7.878], [8.803, 6.958, 9.928], [5.215, 11.536, 2.754], [6.995, 4.297, 7.376], [2.14, 2.411, 9.09], [0.436, 10.716, 9.251], [0.26, 4.887, 0.001], [6.396, 10.43, 10.504]], "Nb": [[3.068, 7.617, 11.261], [3.589, 1.273, 5.813], [4.87, 7.534, 8.62], [9.419, 2.95, 4.774], [9.142, 10.154, 7.749], [2.716, 11.118, 0.655], [11.171, 7.35, 7.465]], "O": [[2.925, 10.93, 2.697], [11.398, 8.216, 5.906], [7.817, 1.715, 4.657], [7.305, 9.05, 0.664], [5.187, 1.262, 4.719], [4.043, 3.259, 11.469], [5.229, 0.22, 7.078], [8.71, 9.098, 6.268], [9.814, 9.225, 1.753], [8.074, 11.257, 11.396], [0.939, 7.571, 8.608], [2.437, 1.297, 0.989], [9.916, 3.817, 1.012], [9.017, 3.898, 6.253], [4.932, 1.788, 2.133], [4.327, 6.832, 0.456], [4.982, 8.997, 7.374], [3.828, 0.982, 9.545], [0.409, 1.069, 9.359], [0.38, 8.693, 3.04], [11.002, 10.728, 10.907], [7.344, 11.399, 2.422], [9.835, 6.616, 3.833], [4.861, 6.938, 4.581], [4.605, 11.129, 0.583], [10.231, 5.437, 10.737], [1.229, 4.672, 9.526], [2.815, 5.16, 4.541], [9.483, 6.592, 7.955], [2.513, 9.074, 0.528], [7.869, 5.056, 9.876], [8.243, 11.728, 6.93], [6.555, 0.495, 9.555], [10.617, 1.777, 5.551], [7.889, 9.76, 8.998], [3.481, 6.282, 9.52], [5.423, 6.081, 7.411], [9.704, 2.528, 10.251], [8.411, 6.156, 1.386], [2.643, 11.548, 5.994], [11.32, 6.013, 1.639], [0.839, 2.536, 7.282], [8.229, 4.128, 3.385], [6.688, 2.194, 7.096], [5.521, 4.338, 5.545], [5.671, 3.401, 9.096], [2.477, 2.312, 4.761], [1.468, 6.678, 11.56], [9.857, 0.167, 1.504], [2.132, 4.139, 1.716], [3.152, 7.121, 7.009], [2.708, 4.651, 7.018], [2.667, 9.051, 4.87], [0.296, 5.697, 7.066], [10.643, 11.472, 7.863], [1.974, 11.247, 10.836], [7.656, 8.44, 3.572], [6.451, 10.704, 5.052], [3.829, 8.722, 9.859], [3.687, 2.279, 7.361], [10.712, 3.949, 3.746], [6.38, 7.453, 9.595], [0.669, 10.924, 1.389], [4.631, 4.399, 2.297], [7.203, 3.402, 11.793], [10.532, 8.981, 8.503]], "Ta": [[3.51, 2.81, 1.312], [9.758, 5.257, 2.515], [1.891, 5.863, 8.293], [4.177, 5.773, 5.809], [8.534, 10.657, 1.253], [5.337, 1.479, 8.614], [8.967, 3.871, 11.197], [6.83, 0.562, 5.917]]}}, "structure_relaxed_by_dft": {"cubic_cell_side_angstrom": 11.716, "positions_angstrom": {"Bi": [[5.675, 4.609, 10.806], [1.016, 3.75, 5.467], [6.759, 7.391, 1.777], [2.784, 9.285, 6.784], [1.305, 10.388, 3.891], [11.687, 8.752, 0.931], [3.069, 5.969, 2.603], [11.329, 0.644, 0.212], [9.911, 8.657, 3.983], [6.107, 3.262, 3.498], [6.499, 8.52, 5.347], [10.521, 1.688, 7.791], [8.737, 6.893, 9.835], [5.176, 11.433, 2.758], [7.012, 4.322, 7.343], [2.053, 2.268, 9.134], [0.348, 10.434, 9.206], [0.325, 4.802, 0.036], [6.277, 10.44, 10.468]], "Nb": [[3.085, 7.571, 11.137], [3.558, 1.27, 5.793], [4.859, 7.489, 8.492], [9.368, 2.921, 4.703], [8.986, 9.957, 7.687], [2.702, 11.065, 0.636], [11.041, 7.196, 7.374]], "O": [[2.924, 10.882, 2.661], [11.259, 8.191, 5.886], [7.77, 1.695, 4.585], [7.22, 9.051, 0.575], [5.15, 1.263, 4.646], [3.921, 3.338, 11.325], [5.163, 0.255, 7.007], [8.474, 8.863, 6.244], [9.691, 9.129, 1.725], [7.939, 11.356, 11.356], [0.922, 7.436, 8.535], [2.362, 1.338, 0.94], [9.882, 3.761, 1.04], [9.003, 3.794, 6.241], [4.864, 1.8, 2.082], [4.376, 6.813, 0.439], [4.946, 8.976, 7.264], [3.902, 0.947, 9.6], [0.271, 0.917, 9.31], [0.352, 8.598, 3.029], [10.801, 10.529, 10.901], [7.336, 11.329, 2.503], [9.696, 6.605, 3.819], [4.671, 6.732, 4.302], [4.594, 11.065, 0.541], [10.16, 5.347, 10.617], [1.336, 4.53, 9.443], [2.613, 5.151, 4.513], [9.357, 6.416, 7.835], [2.517, 9.004, 0.529], [7.802, 4.939, 9.753], [8.177, 11.554, 6.859], [6.624, 0.572, 9.389], [10.586, 1.72, 5.418], [7.798, 9.649, 9.002], [3.54, 6.208, 9.401], [5.483, 6.148, 7.159], [9.64, 2.411, 10.213], [8.383, 6.096, 1.28], [2.589, 11.436, 5.917], [11.265, 6.009, 1.631], [0.794, 2.464, 7.298], [8.213, 4.117, 3.363], [6.67, 2.202, 7.021], [5.407, 4.223, 5.468], [5.602, 3.455, 8.988], [2.488, 2.284, 4.683], [1.505, 6.606, 11.404], [9.811, 0.235, 1.585], [2.035, 4.146, 1.726], [3.154, 7.051, 6.942], [2.763, 4.581, 6.924], [2.646, 8.96, 4.762], [0.336, 5.58, 6.961], [10.545, 11.19, 7.724], [1.891, 11.145, 10.725], [7.57, 8.406, 3.47], [6.351, 10.603, 4.995], [3.785, 8.675, 9.703], [3.565, 2.22, 7.39], [10.701, 3.965, 3.731], [6.349, 7.3, 9.497], [0.685, 10.823, 1.406], [4.542, 4.407, 2.273], [7.138, 3.381, 0.049], [10.349, 8.743, 8.517]], "Ta": [[3.431, 2.873, 1.305], [9.7, 5.246, 2.5], [1.927, 5.77, 8.21], [4.106, 5.648, 5.721], [8.476, 10.645, 1.259], [5.308, 1.521, 8.56], [8.905, 3.795, 11.115], [6.779, 0.571, 5.858]]}}, "run_times": ["melt and quench on the learned potential PET-MAD-S 1.6 (with VASP's single points, to correct its pressure), 6 runs (99 to 100 atoms): 7,225 to 8,790 s each on 4 vCPUs (AMD EPYC).", "r²SCAN+rVV10 relaxation in VASP, 6 runs (99 to 100 atoms): 527 to 3,224 s each on 16 vCPUs (AMD EPYC, Intel Xeon).", "r²SCAN response to a field in VASP, 4 runs (99 to 100 atoms): 1,607 to 13,694 s each on 16 vCPUs (AMD EPYC, Intel Xeon).", "r²SCAN response to a field in VASP (again, by damped steps, as the Born charges had missed their sum rule), 3 runs (99 to 100 atoms): 3,440 to 7,004 s each on 16 vCPUs (AMD EPYC).", "r²SCAN+rVV10 force constants in VASP, 3 runs (99 to 100 atoms): 535 to 818 s each on 16 vCPUs (AMD EPYC, Intel Xeon).", "r²SCAN+rVV10 elastic constants in VASP, 6 runs (99 to 100 atoms): 888 to 2,103 s each on 16 vCPUs (AMD EPYC).", "HSE06 levels in VASP, 4 runs (99 to 100 atoms): 260 to 513 s each on 16 vCPUs (AMD EPYC).", "r²SCAN optical spectrum in VASP, 4 runs (99 to 100 atoms): 506 to 780 s each on 16 vCPUs (AMD EPYC, Intel Xeon).", "r²SCAN response to a field in VASP (again, by damped steps, as the Born charges had missed their sum rule), with no result: 11,391 s on 16 vCPUs (AMD EPYC)."]}